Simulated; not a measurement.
{"formula": "Zr9Mo4P", "space_group": "P6_3/mmc", "property": "optical response and colour of a metal", "method": {"name": "r²SCAN", "program": "dft", "known_error": "In our tests on 21 metals, its reflectance near 633 nm missed the measured one by 4 percentage points in the median, but by 19 to 28 in copper, TiN and AuAl₂, and in an earlier test by 38 in VN."}, "notes": ["The spectrum is that of independent particles, without local fields or spin–orbit coupling. The free electrons' damping isn't calculated, but taken as 0.1 eV. The transitions between bands are smeared by 0.1 eV, and their lifetimes, which would smooth peaks and dips, are left out.", "A reflectance is a flat surface's at normal incidence, and the colour is that of its mirror reflection in daylight. They and ε are means over polarisations. The film is free-standing and has that mean ε, and the sunlight is AM1.5G. The sphere is far smaller than the wavelength, and a value for a range is a mean over photon energy.", "The lowest plasmon is taken as the first energy at which ε₁ rises through zero with an ε₂ under 2, or under 5 if that zero is sharp. The strongest peak of energy loss can lie far higher. Over 8 eV ε₁ often grazes zero, so the plasmon can be many eV wide, and another zero could have counted. Its energy hasn't been tested against measurement."], "structure": {"cell": {"a": 8.714, "c": 8.702}, "sites": [["Zr", "6h", 0.5379, 0.0758, 0.25], ["Zr", "12k", 0.1979, 0.3958, 0.0464], ["Mo", "2a", 0, 0, 0], ["Mo", "6h", 0.8922, 0.7844, 0.25], ["P", "2c", "1/3", "2/3", 0.25]], "relaxed_in": "r²SCAN", "starting_structure": "a guess, made by putting other elements into another crystal's structure, and relaxing or resizing it with learned potentials"}, "values": {"unscreened_plasma_energy_of_free_electrons_eV": 1.84, "least_unscreened_plasma_energy_over_polarisations_eV": 1.5, "polarisation_of_plasmon_and_onset": "along c", "lowest_plasmon_eV": 18.14, "interband_onset_eV": null, "reflectance_percent": {"450 nm": 56, "550 nm": 59, "633 nm": 58, "650 nm": 58}, "permittivity_at_633_nm": {"ε1": 1.9, "ε2": 29}, "interband_ε2": {"0.5 eV": 87, "0.75 eV": 62, "1 eV": 46, "1.25 eV": 37, "1.5 eV": 37, "2 eV": 28, "3 eV": 19, "5 eV": 11}, "colour_CIELAB": {"L*": 81, "a*": -1, "b*": 2, "C*": 2}, "sunlight_absorbed_by_an_opaque_piece_percent": 39, "daylight_through_a_10_nm_film_percent": 16, "width_of_hyperbolic_range_eV": 0.0, "absorption_of_a_small_sphere_in_water_um2_per_um3": {"400 to 700 nm": 12, "700 to 1350 nm": 3.8}, "mean_interband_ε2_from_800_to_2500_nm": 51}, "ground_state": {"method": "r²SCAN", "program": "dft", "energy_above_hull_meV_per_atom": 32, "magnetic_order": "none"}, "notes_on_the_results": {"notes": ["The free electrons' plasma energy is 1.84 eV (1.5 across c and 2.4 along c). The plasmon is given for light polarised along c, where the crystal conducts best. That polarisation's ε₁ first rises through zero at 0.68 eV, but with an ε₂ of 57 that is too damped to count as a plasmon. The lowest zero that is sharp, or has little loss, is the plasmon at 18.14 eV.", "For light polarised along c, the ε₂ of the transitions between bands is already over 1 at 0.3 eV, the lowest energy that is looked at, so no onset is given. A clear window, in which it stays under 1 just above the plasmon, is looked for only where the plasmon lies under 5 eV.", "At 633 nm, depending on the polarisation, it reflects 60% across c and 56% along c, a contrast of 4 points.", "The absorption of a small sphere of it in water has no strong, clear peak between 0.5 and 5 eV, but rises to 49 μm² per μm³ by 5 eV. The sphere's plasmon needs ε₁ near −3.5 and a small ε₂.", "From 0.3 eV, the lowest energy that is looked at, to 0.68 eV, ε₁ is negative for one polarisation and positive for another, and that is the widest of several such stretches. But to count as hyperbolic it has to be larger in size than ε₂ in both, and no such range is 0.05 eV wide. Within that stretch it comes nearest at 0.48 eV, where ε is 30 + 95i across c and −18 + 88i along c."]}, "run_times": {"this_property": ["r²SCAN single point with independent-particle optics (28 atoms, 5×5×5 k-mesh, 463 bands, k·p interpolation between the k-points): 2.0 min on 16 vCPUs (Intel Xeon)."]}}